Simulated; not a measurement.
{"reaction": "[Co(H₃SiO₄)(H₂O)₅]²⁺ + H₃SiO₄⁻ ⇌ [Co(H₃SiO₄)₂(H₂O)₄]⁺ + H₂O", "what": "Binding of H₃SiO₄⁻, to give Co(III) with 2 × silicate, at a net charge of +1", "ligand": {"name": "silicate", "as_a_neutral_molecule": "H₄SiO₄", "SMILES_without_its_movable_protons,_and_with_its_donors_numbered": "[O-:1][Si]([O-:2])([O-:3])[O-:4]"}, "about": "An equilibrium in water at 25 °C and infinite dilution, of the sort that decides what wet etches, cleans and polishes dissolve and keep in solution. A complex here has one central atom, and is given in its lowest form found, with whatever number of bound waters that has. Ions and ligands are crossed to fill series, so many of these species would really precipitate, polymerise or react further, or form too slowly to be seen, and none of that is considered.", "series": ["Binding of H₃SiO₄⁻, to give M(III) with 2 × silicate, at a net charge of +1", "Binding of L, with a charge of −1, to give Co(III) with 2 × L, at a net charge of +1", "Binding of H₃SiO₄⁻, to give Co(III) with n × silicate, at a net charge of +3 − n"], "method": {"solvent": "There are two models of the water, both inside a continuum. The fuller one gives each solute 12 explicit outer waters, beyond any that are bound to its centre. The other has no outer waters. The continuum has no hydrogen bonds, and hydrates small or highly charged ions too weakly, so without outer waters a reaction that neutralises charge is often too favourable by many powers of ten.", "structures": "The learned potential OrbMol-v2, with a cheap continuum and corrections from DFT, searched the number of bound waters, the donors, the protons' places, the shape and the conformation. The lowest forms were then relaxed in B3LYP-D4 by PySCF, in C-PCM water with SMD's radii, with def2-SVP on H to F, def2-TZVP on heavier atoms (less the main groups' f functions), and diffuse functions on N, chalcogens and halogens. They were ranked by their free energy in ωB97M-V, the main method, less 8 kJ/mol for each bound water, which is our estimate of its gain from outer waters. The lowest was given outer waters, as were any close second and any likely form with one or two more bound waters, which may last only among outer ones. The lowest of those was then taken, by that method and the potential's vibrations, or by DFT's own where those were in doubt. It's used in every method. The model with no outer waters uses the form from which that cluster was begun, which needn't be its own lowest. Except under its clusters, a species is described below as it is with no outer waters.", "outer_waters": "The learned potential searched about 250 arrangements of the outer waters on that form, and B3LYP-D4 relaxed the whole of the likeliest cluster in which the solute keeps its protons and ligands. Its vibrations are from one-sided differences of DFT's forces, less the potential's estimate of their anharmonic error. A solute X has the chemical potential of X(H₂O)₁₂, less that of (H₂O)₁₂ at a twelfth of the liquid's concentration. One minimum so stands for the liquid's many arrangements. Bound waters may come off as it relaxes, which leaves more than 12 outer ones, and those further ones are subtracted at water's own chemical potential. The solute's conformation isn't searched again among the waters, so it may keep an inner hydrogen bond that they would really open. A free ligand, or an ion with only water's ligands, usually has the mean of two or three independent searches. Any CCSD(T) value with outer waters is ωB97M-V's, plus what CCSD(T) changes in the reaction without them, in which each proton is for this counted as H₃O⁺ less H₂O. There is none if a species has another form among the waters.", "free_energies": "All methods share the terms for nuclear motion: a rigid rotor with B3LYP-D4's unscaled harmonic vibrations, from differences of its forces, with Grimme's free-rotor entropy for modes under about 100 cm⁻¹. Small imaginary wavenumbers, which waters' nearly free turns often give, count as real. The terms include the spin's multiplicity and the symmetry number, which for a complex and its clusters is that of its donors on the nearest ideal polyhedron, halved if it's chiral and its ligand isn't. A linear complex has the whole molecule's, if that is larger. Other forms, conformers and orbital degeneracy aren't counted. Solutes are at 1 mol/L, and water is the pure liquid.", "stand_ins": "So it searched again, with a closed-shell element standing in for the centre, for the forms of [Co(H₃SiO₄)(H₂O)₅]²⁺, and for the forms of [Co(H₃SiO₄)₂(H₂O)₄]⁺. DFT relaxed both results with the real element, and the second was taken if it was clearly lower or a new form.", "energies": "Final energies are single points by PySCF, in the def2-TZVPD basis with density fitting, in SMD's continuum of water at 25 °C, with SMD18's radii for Br and I and at least 2 Å for each metal. Elements past Kr have def2's scalar-relativistic core potentials, and there is no other relativity, no spin–orbit coupling and no counterpoise correction. The second continuum is C-PCM, with 1.2 times the van der Waals radii (1.32 Å for H, and at least 2.4 Å for metals) and no surface tensions. The values in a vacuum are on the same structures. There most ions with two or more negative charges don't bind their last electrons, which only the basis holds in.", "water": "With outer waters, a water molecule's chemical potential is the step from (H₂O)₁₂ to (H₂O)₁₃, by the means of about 16 searches of each. Without them, it's that of one molecule in the continuum, at 55.34 mol/L.", "properties": "Charges, spins and Wiberg's bond orders are of ωB97M-V's orbitals in SMD, in intrinsic atomic orbitals that are built on the free atoms' Hartree–Fock orbitals. The frontier levels are that calculation's too, where the lowest empty one is often a diffuse state, and the dipole is about the centre of mass.", "tests": "Of 464 species that were searched again with twice the starts, 13 came out over 14 kJ/mol lower with outer waters, which is 2.5 powers of ten in a constant, and 13 as much higher. The largest fall was 25 kJ/mol. Of 925 searches of outer waters on ions that had several, 1 ended over 25 kJ/mol above their middle one, or the lower of two. Such a stray is left out, but wouldn't be noticed in a complex with a ligand, which nearly always has only one. In 189 reactions with no outer waters, ωB97M-V/def2-QZVPPD was 2.9 kJ/mol from the main method on average (4.2% of their free energies' mean size). In 189 reactions with no outer waters, ωB97M-V by Psi4 was 0.9 kJ/mol from the main method on average (1.3% of their free energies' mean size).", "runs": "The runs below include those on rival forms, whose warnings needn't apply to the forms that are used."}, "results": [{"model": "with 12 outer waters", "equation": "[Co(H₃SiO₄)(H₂O)₅]²⁺ + H₃SiO₄⁻ ⇌ [Co(H₃SiO₄)₂(H₂O)₄]⁺ + H₂O", "known_error": "Against 553 binding constants that were measured, or follow from measured constants, ωB97M-V's values with 12 outer waters were 2.5 powers of ten off on average (50% of their mean size), with a mean error of +1.8. The other methods' average misses were: PBE0-D3(BJ) 3.3, r²SCAN-D4 2.9, CCSD(T) 2.5 (on 131). Between like-charged cases that differ only in the ion or the ligand, the 2741 changes were off by 67% of their measured mean size, and 92% of the 1754 of a power of ten or more had the right sign. Within one oxidation state, the 2708 changes were off by 67% of their measured mean size, and 92% of the 1736 of a power of ten or more had the right sign. The check of ωB97M-V, whose marks were 2 powers of ten, 50% and 85%, was missed. For the 270 with a ligand that we class, like this one, as binding by one donor, the mean error was +0.3, with a standard deviation of 1.9. For the 137 with this case's charges, the mean error was +1.3, with a standard deviation of 2.0. For the 2 with this ion, the mean error was +4.0. For the 5 with this ligand, the mean error was −0.6, with a standard deviation of 1.7.", "scatter": "Independent searches of one solute's outer waters scatter by about 6 kJ/mol, which here is a standard deviation of about 1.5 in the value.", "log₁₀ K of binding": {"ωB97M-V": 5.9, "PBE0-D3(BJ)": 4.9, "r²SCAN-D4": 4.8}, "agreement": "The 3 methods agree in sign, and span 1.1, or 19% of ωB97M-V's value. They share the structures and the model of the water, whose errors aren't in that spread."}, {"model": "with no outer waters", "equation": "[Co(H₃SiO₄)(H₂O)₅]²⁺ + H₃SiO₄⁻ ⇌ [Co(H₃SiO₄)₂(H₂O)₄]⁺ + H₂O", "known_error": "Against 553 binding constants that were measured, or follow from measured constants, ωB97M-V's values with no outer waters were 9.3 powers of ten off on average (185% of their mean size), with a mean error of +9.3. The other methods' average misses were: PBE0-D3(BJ) 10.0, r²SCAN-D4 10.1, LC-ωPBE-D3(BJ) 10.4, CCSD(T) 9.1 (on 188). Between like-charged cases that differ only in the ion or the ligand, the 2741 changes were off by 121% of their measured mean size, and 93% of the 1754 of a power of ten or more had the right sign. Within one oxidation state, the 2708 changes were off by 120% of their measured mean size, and 93% of the 1736 of a power of ten or more had the right sign. The check of ωB97M-V, whose marks were 2 powers of ten, 50% and 85%, was missed. For the 270 with a ligand that we class, like this one, as binding by one donor, the mean error was +6.9, with a standard deviation of 5.1. For the 137 with this case's charges, the mean error was +7.7, with a standard deviation of 4.2. For the 2 with this ion, the mean error was +27.5. For the 5 with this ligand, the mean error was +8.7, with a standard deviation of 4.0.", "log₁₀ K of binding": {"ωB97M-V": 17.1, "PBE0-D3(BJ)": 17.2, "r²SCAN-D4": 17.4, "LC-ωPBE-D3(BJ)": 17.6}, "agreement": "The 4 methods agree in sign, and span 0.5, or 3% of ωB97M-V's value. They share the structures and the model of the water, whose errors aren't in that spread.", "in_another_continuum": {"ωB97M-V in C-PCM": 24.5}}], "free_energy's_parts_kJ_per_mol": {"ωB97M-V energy in a vacuum": -933.0, "ωB97M-V SMD solvation": 818.5, "B3LYP-D4 nuclear motion, with spin and symmetry": 16.7, "total with no outer waters": -97.9, "ωB97M-V change to the model with outer waters": 64.4, "total with 12 outer waters": -33.5}, "species": [{"species": "[Co(H₃SiO₄)(H₂O)₅]²⁺", "spin": "singlet", "spins_tried": ["singlet", "quintet"], "coordination_number": 6, "shape": "octahedral", "opposite_each_other": ["H₂O and H₂O", "H₂O and H₂O", "H₂O and O of H₃SiO₄"], "bonds_to_the_centre": [{"donor": "O of H₃SiO₄", "B3LYP-D4_lengths_Å": [1.858], "ωB97M-V_bond_orders": [0.49]}, {"donor": "H₂O", "B3LYP-D4_lengths_Å": [1.921, 1.922, 1.924, 1.926, 1.954], "ωB97M-V_bond_orders": [0.36, 0.36, 0.34, 0.35, 0.28]}], "ωB97M-V_charges_e": {"Co": 1.51, "H₃SiO₄": -0.48, "H₂O, on average": 0.19}, "the_ligands'_movable_protons_are_on": {"O": 3}, "most_positive_proton": {"on": "O", "ωB97M-V_charge_e": 0.453, "B3LYP-D4_bond_length_Å": 0.975}, "ωB97M-V_levels_eV": {"highest filled": -11.397, "lowest empty": -0.982}, "ωB97M-V_dipole_D": 10.07, "ωB97M-V_SMD_solvation_energy_kJ_per_mol": -911.4, "B3LYP-D4_zero_point_energy_kJ_per_mol": 472.2, "symmetry_number": 4, "searched": {"relaxations by the learned potential": 1540, "constitutions ranked by DFT": 69, "forms that DFT began to relax": 19}, "other_forms": [{"form": "[Co(H₃SiO₄)(H₂O)₅]²⁺", "spin": "quintet", "shape": "octahedral", "donors": {"O of H₃SiO₄": 1, "H₂O": 5}, "the_ligands'_movable_protons_are_on": {"O": 3}, "free_energy_above_it_with_no_outer_waters_kJ_per_mol": {"ωB97M-V": 7.7, "PBE0-D3(BJ)": -29.1, "r²SCAN-D4": -0.1, "LC-ωPBE-D3(BJ)": 3.3}}], "forms_compared_with_outer_waters": {"about": "Each is from its own search, and as DFT left it. Their free energies are by ωB97M-V and the learned potential's vibrations, and are unsure by about 10 kJ/mol. ", "forms": [{"form": "[Co(H₃SiO₄)(H₂O)₅]²⁺", "spin": "singlet", "shape": "octahedral", "donors": {"O of H₃SiO₄": 1, "H₂O": 5}, "the_ligands'_movable_protons_are_on": {"O": 3}, "free_energy_kJ_per_mol": 0}, {"form": "[Co(H₃SiO₄)(H₂O)₅]²⁺", "spin": "quintet", "shape": "octahedral", "donors": {"O of H₃SiO₄": 1, "H₂O": 5}, "the_ligands'_movable_protons_are_on": {"O": 3}, "free_energy_kJ_per_mol": 25}]}, "its_clusters_with_outer_waters": [{"hydrogen_bonds_given_to_the_outer_waters": 11, "hydrogen_bonds_taken_from_them": 3, "ωB97M-V_charge_on_them_e": 0.83, "B3LYP-D4_bonds_to_the_centre_Å": {"O of H₃SiO₄": [1.855], "H₂O": [1.922, 1.936, 1.936, 1.938, 1.955]}, "ωB97M-V_chemical_potential_less_that_with_no_outer_waters_kJ_per_mol": -67.0}]}, {"species": "H₃SiO₄⁻", "spin": "singlet", "the_ligands'_movable_protons_are_on": {"O": 3}, "most_positive_proton": {"on": "O", "ωB97M-V_charge_e": 0.409, "B3LYP-D4_bond_length_Å": 0.968}, "ωB97M-V_most_negative_donor's_charge_e": -1.24, "ωB97M-V_levels_eV": {"highest filled": -9.673, "lowest empty": 0.75}, "ωB97M-V_dipole_D": 2.56, "ωB97M-V_SMD_solvation_energy_kJ_per_mol": -328.1, "B3LYP-D4_zero_point_energy_kJ_per_mol": 118.1, "symmetry_number": 3, "searched": {"relaxations by the learned potential": 176, "constitutions ranked by DFT": 1, "forms that DFT began to relax": 5}, "its_clusters_with_outer_waters": [{"hydrogen_bonds_given_to_the_outer_waters": 3, "hydrogen_bonds_taken_from_them": 6, "ωB97M-V_charge_on_them_e": -0.26, "ωB97M-V_chemical_potential_less_that_with_no_outer_waters_kJ_per_mol": -28.3}, {"hydrogen_bonds_given_to_the_outer_waters": 3, "hydrogen_bonds_taken_from_them": 6, "ωB97M-V_charge_on_them_e": -0.26, "ωB97M-V_chemical_potential_less_that_with_no_outer_waters_kJ_per_mol": -24.0}, {"hydrogen_bonds_given_to_the_outer_waters": 3, "hydrogen_bonds_taken_from_them": 6, "ωB97M-V_charge_on_them_e": -0.25, "ωB97M-V_chemical_potential_less_that_with_no_outer_waters_kJ_per_mol": -29.5}]}, {"species": "[Co(H₃SiO₄)₂(H₂O)₄]⁺", "spin": "singlet", "spins_tried": ["singlet", "quintet"], "coordination_number": 6, "shape": "octahedral", "opposite_each_other": ["H₂O and H₂O", "H₂O and O of H₃SiO₄", "H₂O and O of H₃SiO₄"], "bonds_to_the_centre": [{"donor": "O of H₃SiO₄", "B3LYP-D4_lengths_Å": [1.864, 1.871], "ωB97M-V_bond_orders": [0.48, 0.45]}, {"donor": "H₂O", "B3LYP-D4_lengths_Å": [1.931, 1.933, 1.961, 1.961], "ωB97M-V_bond_orders": [0.34, 0.34, 0.29, 0.28]}], "ωB97M-V_charges_e": {"Co": 1.5, "H₃SiO₄, on average": -0.59, "H₂O, on average": 0.17}, "the_ligands'_movable_protons_are_on": {"O": 6}, "most_positive_proton": {"on": "O", "ωB97M-V_charge_e": 0.446, "B3LYP-D4_bond_length_Å": 0.974}, "ωB97M-V_levels_eV": {"highest filled": -10.76, "lowest empty": -0.469}, "ωB97M-V_dipole_D": 14.61, "ωB97M-V_SMD_solvation_energy_kJ_per_mol": -390.2, "B3LYP-D4_zero_point_energy_kJ_per_mol": 529.5, "symmetry_number": 2, "searched": {"relaxations by the learned potential": 924, "constitutions ranked by DFT": 70, "forms that DFT began to relax": 26}, "other_forms": [{"form": "[Co(H₃SiO₄)₂(H₂O)₄]⁺", "spin": "quintet", "shape": "octahedral", "donors": {"O of H₃SiO₄": 2, "H₂O": 4}, "the_ligands'_movable_protons_are_on": {"O": 6}, "free_energy_above_it_with_no_outer_waters_kJ_per_mol": {"ωB97M-V": 7.3, "PBE0-D3(BJ)": -32.9, "r²SCAN-D4": -4.4, "LC-ωPBE-D3(BJ)": 7.1}}, {"form": "[Co(H₃SiO₄)₂(H₂O)₄]⁺", "spin": "singlet", "shape": "octahedral", "donors": {"O of H₃SiO₄": 2, "H₂O": 4}, "the_ligands'_movable_protons_are_on": {"O": 6}, "free_energy_above_it_with_no_outer_waters_kJ_per_mol": {"ωB97M-V": 8.4, "PBE0-D3(BJ)": 8.8, "r²SCAN-D4": 9.2, "LC-ωPBE-D3(BJ)": 8.9}}], "B3LYP-D4_harmonic_wavenumbers_cm⁻¹": "12i 69 82 88 115 140 146 159 164 172 178 186 194 210 215 218 237 240 252 265 286 294 306 320 327 330 341 365 384 387 393 409 419 433 441 451 471 488 532 548 567 638 686 739 742 749 766 780 789 794 806 842 842 867 872 883 915 954 971 984 1009 1016 1067 1574 1586 1600 1614 3290 3342 3580 3682 3704 3739 3750 3754 3763 3779 3795 3806 3812 3815", "B3LYP-D4_atoms_Å": "Co 0.000 0.000 0.000; O 1.511 -1.092 -0.026; Si 2.292 -1.525 1.310; O 3.719 -2.264 0.998; O 1.515 -2.631 2.240; O 2.571 -0.115 2.175; O -0.449 -0.570 1.725; Si -0.829 0.258 3.047; O -1.558 1.644 2.500; O -1.826 -0.554 4.064; O 0.482 0.593 3.970; O 0.405 0.431 -1.870; O -1.528 1.224 -0.114; O -1.103 -1.453 -0.630; O 1.104 1.475 0.584; H 4.381 -1.797 0.467; H 0.573 -2.410 2.345; H 3.423 0.003 2.623; H -1.871 2.333 3.105; H -2.728 -0.746 3.765; H 1.335 0.429 3.514; H 0.427 1.390 -2.038; H 1.305 0.106 -2.058; H -1.745 1.542 0.802; H -2.325 0.778 -0.448; H -1.420 -1.906 0.175; H -0.560 -2.111 -1.102; H 1.784 1.152 1.230; H 0.642 2.228 0.993", "forms_compared_with_outer_waters": {"about": "Each is from its own search, and as DFT left it. Their free energies are by ωB97M-V and the learned potential's vibrations, and are unsure by about 10 kJ/mol. ", "forms": [{"form": "[Co(H₃SiO₄)₂(H₂O)₄]⁺", "spin": "singlet", "shape": "octahedral", "donors": {"O of H₃SiO₄": 2, "H₂O": 4}, "the_ligands'_movable_protons_are_on": {"O": 6}, "free_energy_kJ_per_mol": 0}, {"form": "[Co(H₃SiO₄)₂(H₂O)₄]⁺", "spin": "quintet", "shape": "octahedral", "donors": {"O of H₃SiO₄": 2, "H₂O": 4}, "the_ligands'_movable_protons_are_on": {"O": 6}, "free_energy_kJ_per_mol": 21}]}, "its_clusters_with_outer_waters": [{"hydrogen_bonds_given_to_the_outer_waters": 11, "hydrogen_bonds_taken_from_them": 7, "ωB97M-V_charge_on_them_e": 0.61, "B3LYP-D4_bonds_to_the_centre_Å": {"O of H₃SiO₄": [1.859, 1.879], "H₂O": [1.942, 1.947, 1.967, 1.978]}, "ωB97M-V_chemical_potential_less_that_with_no_outer_waters_kJ_per_mol": -38.9}], "the_first_cluster's_B3LYP-D4_atoms_Å": "Co 0.000 0.000 0.000; O 1.159 -1.478 -0.030; Si 1.987 -1.999 1.257; O 3.169 -3.010 0.744; O 1.091 -2.877 2.316; O 2.672 -0.687 2.017; O -0.321 -0.248 1.814; Si -0.298 0.737 3.076; O -0.933 2.214 2.682; O -1.117 0.045 4.325; O 1.226 1.037 3.609; O 0.260 0.182 -1.941; O -1.183 1.586 -0.019; O -1.484 -1.203 -0.377; O 1.545 1.137 0.306; H 3.701 -2.680 -0.026; H 0.980 -2.565 3.256; H 3.657 -0.705 2.165; H -1.864 2.450 2.977; H -1.903 -0.509 4.071; H 1.887 0.428 3.211; H 0.069 1.117 -2.225; H 1.223 0.061 -2.130; H -1.211 1.957 0.895; H -2.122 1.325 -0.234; H -1.584 -1.814 0.413; H -1.171 -1.815 -1.096; H 2.115 0.682 0.972; H 1.378 2.077 0.631; O -3.586 0.559 -0.496; H -3.106 -0.281 -0.657; H -4.109 0.737 -1.293; O -3.419 2.685 3.396; H -3.872 1.929 2.930; H -3.797 3.491 3.013; O 5.314 -0.737 2.406; H 5.724 0.129 2.248; H 5.732 -1.327 1.758; O -0.236 2.791 -2.360; H -0.913 3.039 -3.009; H -0.703 2.753 -1.502; O 3.010 0.261 -1.997; H 3.408 0.882 -2.627; H 2.819 0.787 -1.196; O -0.086 -2.975 -1.851; H 0.179 -2.711 -2.745; H 0.561 -2.528 -1.243; O 0.690 -2.083 4.857; H 0.294 -2.806 5.368; H 0.007 -1.377 4.838; O 1.078 3.541 1.271; H 0.750 4.151 0.593; H 0.303 3.343 1.841; O -1.581 -2.956 1.638; H -0.623 -2.996 1.890; H -1.829 -3.855 1.374; O -4.494 0.534 2.169; H -4.232 0.532 1.223; H -4.028 -0.236 2.567; O -3.097 -1.532 3.404; H -2.596 -2.133 2.797; H -3.586 -2.107 4.011; O 4.570 -1.932 -1.313; H 4.040 -1.152 -1.603; H 4.619 -2.506 -2.091"}], "run_times": ["a search by a learned potential (OrbMol-v2, with a cheap continuum), with single points by B3LYP-D4 in C-PCM water in PySCF, 2 runs (24 to 27 atoms): 348 to 708 s each on 16 vCPUs (AMD EPYC).", "relaxation of the likeliest forms by B3LYP-D4 in C-PCM water, in PySCF, 2 runs (24 atoms): 575 to 1,709 s each on 8 vCPUs (Intel Xeon).", "a search by a learned potential (OrbMol-v2, with a cheap continuum), with single points and forces by B3LYP-D4 in C-PCM water in PySCF, 6 runs (24 to 29 atoms): 312 to 3,497 s each on 16 vCPUs (AMD EPYC, Intel Xeon).", "a search by a learned potential (OrbMol-v2, with a cheap continuum and a closed-shell stand-in for the centre), with single points and forces by B3LYP-D4 in C-PCM water in PySCF, 2 runs (24 to 29 atoms): 508 to 1,784 s each on 16 vCPUs (AMD EPYC).", "relaxation of the likeliest forms by B3LYP-D4 in C-PCM water, in PySCF, 4 runs (24 to 29 atoms): 1,239 to 3,074 s each on 16 vCPUs (AMD EPYC).", "a search by a learned potential (OrbMol-v2, with a cheap continuum), with single points by B3LYP-D4 in C-PCM water in PySCF, 2 runs (3 to 8 atoms): 18 to 67 s each on 8 vCPUs (AMD EPYC).", "relaxation of the likeliest forms by B3LYP-D4 in C-PCM water, in PySCF, 2 runs (3 to 8 atoms): 17 to 177 s each on 4 vCPUs (AMD EPYC).", "vibrations by B3LYP-D4 in C-PCM water, in PySCF, 2 runs (3 to 8 atoms): 5 to 91 s each on 4 vCPUs (AMD EPYC).", "def2-TZVPD single points in PySCF, in four functionals in SMD water, and in ωB97M-V also in C-PCM and a vacuum, 11 runs (3 to 24 atoms): 11 to 1,732 s each on 4 vCPUs (AMD EPYC, Intel Xeon).", "vibrations by B3LYP-D4 in C-PCM water, in PySCF, 2 runs (24 atoms): 881 to 1,216 s each on 16 vCPUs (AMD EPYC).", "a search of outer waters by a learned potential (OrbMol-v2, with a cheap continuum), 7 runs (44 to 65 atoms): 609 to 1,153 s each on 32 vCPUs (AMD EPYC, Intel Xeon).", "relaxation with outer waters by B3LYP-D4 in C-PCM water, in PySCF, 4 runs (60 to 65 atoms): 1,324 to 4,529 s each on 32 vCPUs (AMD EPYC).", "def2-TZVPD single points in PySCF, in three functionals in SMD water, 4 runs (60 to 65 atoms): 1,372 to 2,607 s each on 32 vCPUs (AMD EPYC, Intel Xeon).", "vibrations with outer waters by B3LYP-D4 in C-PCM water, in PySCF, 11 runs (44 to 65 atoms): 1,371 to 5,046 s each on 32 vCPUs (AMD EPYC, Intel Xeon).", "relaxation with outer waters by B3LYP-D4 in C-PCM water, in PySCF, 3 runs (44 atoms): 348 to 768 s each on 16 vCPUs (AMD EPYC, Intel Xeon).", "def2-TZVPD single points in PySCF, in three functionals in SMD water, 3 runs (44 atoms): 546 to 598 s each on 16 vCPUs (AMD EPYC, Intel Xeon).", "def2-TZVPD single points in PySCF, in four functionals in SMD water, and in ωB97M-V also in C-PCM and a vacuum, 7 runs (29 atoms): 971 to 1,926 s each on 8 vCPUs (AMD EPYC, Intel Xeon).", "vibrations by B3LYP-D4 in C-PCM water, in PySCF, 3 runs (29 atoms): 1,012 to 1,520 s each on 32 vCPUs (AMD EPYC, Intel Xeon)."]}